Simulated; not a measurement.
{"formula": "Cs3As2S4", "space_group": "C2/c", "property": "electric field gradients and quadrupole couplings", "method": {"name": "r²SCAN+rVV10", "program": "dft", "known_error": "In our tests on 74 crystals, none a known magnet or with a U, 83 quadrupole couplings lay typically 10% from the measured ones, but small ones can be far off, and in four salts with nearly degenerate d orbitals Fe's Mössbauer splittings were mostly 1.6 to 3 times too large."}, "notes": ["The gradients are for atoms at rest. Vzz is the tensor's principal value of largest size. A coupling is the size of eQVzz/h, for the isotope's tabulated quadrupole moment Q (Stone, IAEA, INDC(NDS)-0833, 2021). A site's number counts its element's sites in the structure's order.", "The gradients are those of the magnetic state, whose order, uneven filling of the orbitals or slight distortion can give a site a gradient or an asymmetry that the structure's symmetry forbids. Where it makes a site's atoms differ, the largest is given. An NQR line leaves out the hyperfine field of that order, which would split it."], "caution": "Some of these results are doubtful; see the notes after them.", "values": {"sites": {"Cs1": {"Vzz_1e21_V_per_m2": 6.24, "asymmetry": 0.1, "isotope": "133Cs", "quadrupole_coupling_size_MHz": 0.518, "highest_NQR_line_MHz": 0.111}, "Cs2": {"Vzz_1e21_V_per_m2": -3.6, "asymmetry": 0.9, "isotope": "133Cs", "quadrupole_coupling_size_MHz": 0.298, "highest_NQR_line_MHz": 0.058}, "As": {"Vzz_1e21_V_per_m2": -12.9, "asymmetry": 0.1, "Vzz_axis": "at 57° to its shortest bond (to S)", "isotope": "75As", "quadrupole_coupling_size_MHz": 97.3, "highest_NQR_line_MHz": 48.8}, "S1": {"Vzz_1e21_V_per_m2": 16.4, "asymmetry": 0.42, "isotope": "33S", "quadrupole_coupling_size_MHz": 27.5, "highest_NQR_line_MHz": 14.2}, "S2": {"Vzz_1e21_V_per_m2": 16.3, "asymmetry": 0.39, "isotope": "33S", "quadrupole_coupling_size_MHz": 27.3, "highest_NQR_line_MHz": 14.0}}}, "structure": {"cell": {"a": 15.569, "b": 11.814, "c": 6.749, "beta": 80.56}, "sites": [["Cs", "4e", 0, 0.093, 0.25], ["Cs", "8f", 0.1493, 0.392, 0.9581], ["As", "8f", 0.1807, 0.1906, 0.4984], ["S", "8f", 0.0832, 0.3216, 0.4888], ["S", "8f", 0.1647, 0.1077, 0.7901]], "relaxed_in": "r²SCAN+rVV10", "starting_structure": "a calculated one from the Alexandria database"}, "ground_state": {"method": "r²SCAN+rVV10", "program": "dft", "energy_above_hull_meV_per_atom": 75, "magnetic_order": "ferromagnetic", "kind_of_order_is_decided_in_this_method": false}, "notes_on_the_results": {"notes": ["Among the atoms of As, Vzz lies along 2 different directions.", "By Löwdin's projections, As's p orbital along the axis of Vzz holds 1.11 electrons, and the two across it 0.90 each on average. These counts move charge from anions to cations, so they compare only between sites with like neighbours, and to about 0.03 electron. In our tests such counts followed large changes of a gradient, but not always those of about 10%.", "At Cs1, Cs2, S1 and S2, a coarser mesh of k-points may change the gradient by up to a quarter, or by 0.04 × 10²¹ V/m² where it is small.", "Where the asymmetry is near 1, Vzz's sign and axis say little.", "The remaining notes are on the crystal's structure and ground state.", "The crystal's relaxation moved far from the starting structure.", "The magnetic order is undecided, since a rougher run with opposed spins, which are slight within the atomic spheres, ended near or below parallel spins and wasn't followed up. DFT often gives a metal weak moments that the real one lacks, so this one's may not be real.", "The ground state's bands, in r²SCAN+rVV10, touch or overlap only slightly, and that functional can close a real gap."]}, "run_times": {"this_property": ["r²SCAN+rVV10 single point with electric field gradients, 2 runs (18 atoms, spin-polarised): 2.1 min (175 k-points) and 2.8 min (320 k-points) on 16 vCPUs (Intel Xeon).", "r²SCAN+rVV10 single point (18 atoms, 175 k-points, spin-polarised): 1.7 min on 16 vCPUs (AMD EPYC).", "Together these used 1.8 vCPU-hours."]}}